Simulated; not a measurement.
{"material": "amorphous In₇₂Mg₂₈ oxide", "nominal_atomic_percent": {"In": 30.51, "Mg": 11.86, "O": 57.63}, "how_its_cells_were_made": "The learned potential PET-MAD-S 1.6 cooled 6 melts of about 98 atoms (starting temperature 3200 to 3700 K) at 72 to 210 K/ps, with its pressure corrected to DFT's, to 45% of their starting temperature, and then to 300 K in a few ps. VASP, in r²SCAN+rVV10 without spin, then relaxed each glass's atoms and volume at 0 K. Springs kept the hot anions from pairing. So fast a quench leaves more disorder than a real glass has, and the composition may really crystallise or unmix.", "cell": "Number 5 of 6. One cell's values scatter about the glass's.", "atoms_in_the_cell": {"In": 30, "Mg": 12, "O": 57}, "structure": {"method": "A learned potential's quench, last relaxed in r²SCAN+rVV10 by our DFT code.", "cubic_cell_side_angstrom": 10.837, "positions_angstrom": {"In": [[0.51, 2.44, 8.64], [2.72, 4.09, 1.88], [6.21, 2.5, 8.73], [5.98, 9.79, 9.56], [8.87, 0.31, 9.02], [2.67, 1.21, 3.19], [2.14, 7.15, 2.05], [0.08, 9.97, 2.54], [7.94, 4.97, 5.11], [2.48, 9.86, 10.82], [5.39, 5.56, 2.49], [10.78, 5.05, 0.11], [5.54, 5.79, 7.23], [0.32, 5.81, 8.0], [2.12, 3.57, 5.97], [3.05, 4.67, 9.56], [8.26, 7.75, 7.27], [10.71, 6.88, 5.14], [0.19, 1.98, 1.07], [10.61, 0.68, 5.76], [10.55, 8.21, 10.33], [3.4, 0.42, 7.75], [10.63, 4.28, 3.39], [7.05, 0.42, 6.4], [8.29, 7.1, 2.21], [5.22, 3.12, 5.38], [3.03, 8.04, 7.73], [7.83, 3.56, 0.79], [2.61, 9.31, 4.82], [8.12, 10.79, 1.25]], "Mg": [[7.39, 6.41, 10.35], [0.38, 9.06, 7.51], [5.66, 10.82, 3.85], [8.45, 9.41, 4.54], [8.14, 1.88, 3.69], [5.53, 1.19, 1.08], [8.32, 4.54, 8.13], [5.71, 7.93, 4.84], [5.32, 8.8, 1.67], [2.84, 6.21, 5.04], [4.41, 7.05, 10.52], [3.2, 1.87, 10.63]], "O": [[6.57, 9.62, 5.08], [6.9, 0.73, 10.25], [4.37, 9.46, 8.36], [6.39, 1.57, 4.66], [1.38, 7.16, 6.74], [2.14, 9.91, 6.72], [3.92, 2.29, 1.75], [3.33, 2.2, 4.98], [3.97, 4.8, 6.07], [6.15, 7.51, 2.94], [4.29, 0.09, 10.75], [6.21, 4.42, 4.0], [7.21, 2.0, 1.87], [6.66, 4.02, 6.88], [10.08, 4.33, 9.05], [0.98, 5.45, 1.92], [6.86, 6.76, 5.84], [1.06, 10.78, 4.21], [8.95, 9.03, 2.69], [1.26, 2.81, 2.86], [2.12, 1.12, 9.15], [9.14, 9.76, 10.6], [3.43, 5.73, 3.19], [9.67, 8.57, 5.8], [4.38, 3.03, 9.54], [7.96, 1.75, 7.77], [7.11, 5.5, 1.3], [9.27, 6.69, 0.32], [10.06, 1.71, 10.1], [1.45, 7.81, 3.94], [7.46, 9.68, 7.97], [7.28, 4.01, 9.75], [9.09, 3.38, 4.41], [9.31, 6.1, 3.72], [3.84, 10.28, 3.5], [6.25, 10.41, 2.05], [4.02, 5.36, 0.62], [1.37, 6.17, 9.9], [0.85, 8.61, 1.19], [3.56, 8.24, 0.98], [0.55, 2.37, 6.53], [1.71, 3.35, 0.04], [3.92, 7.78, 5.65], [10.42, 10.8, 7.68], [8.77, 0.43, 4.96], [9.79, 3.74, 1.42], [6.13, 8.02, 10.76], [9.4, 5.68, 6.6], [4.1, 6.42, 8.67], [9.7, 0.85, 2.29], [1.79, 4.16, 7.97], [7.23, 6.35, 8.46], [5.17, 1.34, 7.21], [1.62, 0.41, 1.37], [1.57, 8.89, 9.24], [1.12, 5.09, 4.9], [10.03, 7.69, 8.42]]}}, "density": {"method": "The volume that VASP's r²SCAN+rVV10 gave after the learned potential's quench.", "known_error": "It was 4% from the measured density (root mean square) in 45 oxide glasses and dense films.", "g_per_cm3": 6.06}, "thermal_conductivity": {"method": "Calculated by the harmonic theory of Allen and Feldman, in r²SCAN+rVV10 without spin, by our plane-wave PAW DFT code. That relaxed the cell's atoms again at its volume, to 0.003 eV/Å, and found its force constants by perturbation theory, at 500 eV and Γ. They were interpolated to 4×4×4 wavevectors, with the long-ranged forces of the Born charges. A mode's diffusivity sums its couplings to the others by the heat flux, and we gave that sum's delta function a Gaussian's standard deviation of 1.1 meV, which is four spacings of the lower half of the modes. The modes have Bose–Einstein statistics, and the structure is frozen at every temperature. Anharmonicity, the long free paths of sound waves, any electrons' heat and a film's interfaces are left out.", "known_error": "It usually reads low, and it failed its check on films. For about 55 bulk oxide glasses at room temperature, it gave a median 0.8 of the measured value, and 0.65 to 1.1 for eight in ten. About a quarter of those were measured as diffusivities, which we multiplied by our own heat capacities. For 19 oxide and nitride films the median was 0.8 too, but that range was 0.5 to 1.6, and it predicted the changes between one laboratory's films no better than assuming none. In–Zn and In–Ga–Zn oxides read 0.45 to 0.75, and no oxide of Hf or Zr could be checked. Other temperatures are nearly unchecked, and the cold values can be much lower still, as Si₃N₄'s was at 100 K.", "cautions": ["Some of these results are doubtful; see the notes after them."], "at_300_k_w_per_m_k": 0.818, "along_x_y_and_z_at_300_k_w_per_m_k": [0.831, 0.8, 0.823], "by_temperature_w_per_m_k": {"100 K": 0.437, "150 K": 0.589, "200 K": 0.695, "250 K": 0.768, "300 K": 0.818, "400 K": 0.878, "500 K": 0.91, "600 K": 0.929}, "notes_on_the_results": {"cautions": ["In this cell, the Bragg reflections are near or over our limit for a glass, so there may be some crystalline order."]}}, "dielectric_response": {"method": "Perturbation theory in r²SCAN+rVV10 by our DFT code, on a shifted 2×2×2 mesh, with the ions' part from the harmonic modes at Γ. One soft mode can dominate that part in a cell.", "known_error": "These weren't themselves checked against measurements. In 356 oxide cells both constants were a median 2% above those of a method in VASP, whose static constant erred by about 25% against measured oxides. That one was 1.6 to 1.8 times too high for five of nine films with much La or Zr, and only 0.4 to 0.6 of the four highest measured constants, those of Nb₂O₅, SrTa₂O₆, LaLuO₃ and a bismuth borate.", "electronic_dielectric_constant": 4.11, "static_dielectric_constant": 16.5, "mean_born_charges_e": {"In": 3.18, "Mg": 2.04, "O": -2.1}}, "notes_on_the_results": {"remarks": ["2 of the 6 melts showed Bragg peaks at first, and ended amorphous only when cooled again, faster."]}, "run_times": ["r²SCAN+rVV10 relaxation, perturbation theory with a field and Allen–Feldman sums in our DFT code (99 atoms): 668 s on 16 vCPUs (AMD EPYC)."]}